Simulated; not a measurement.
{"formula": "PdB2O4", "space_group": "I-42d", "property": "point defect", "of": {"defect": "B vacancy", "site": ["B", "8d", 0.9992, 0.25, 0.125]}, "method": {"name": "HSE06 supercell at one k-point, with the atoms held where r²SCAN left them after a search in PBEsol, and corrected for its size", "program": "VASP 6.6.1, with our DFT code for the band gap and the permittivities, and pydefect 0.10.1 for the correction"}, "notes": ["The remaining notes are on the crystal's structure and ground state.", "In our tests on compounds of Rh, Ir, Pd, Pt or Au with oxygen or a halogen, the gap in r²SCAN was typically 30 to 50% narrower than HSE06's, which may itself be too wide."], "caution": "Some of these results are doubtful; see the notes after them.", "structure": {"cell": {"a": 11.685, "c": 5.709}, "sites": [["Pd", "4a", 0, 0, 0], ["Pd", "8d", 0.4196, 0.25, 0.125], ["B", "8d", 0.9992, 0.25, 0.125], ["B", "16e", 0.1483, 0.6846, 0.4465], ["O", "8d", 0.2487, 0.25, 0.125], ["O", "8d", 0.5893, 0.25, 0.125], ["O", "16e", 0.0698, 0.6625, 0.248], ["O", "16e", 0.0736, 0.1872, 0.2913]], "relaxed_in": "r²SCAN", "starting_structure": "a measured one from the Crystallography Open Database"}, "values": {"stable_charges": null, "transition_levels": null}, "ground_state": {"method": "r²SCAN", "program": "our DFT code", "energy_above_hull_meV_per_atom": 0, "magnetic_order": "none"}, "notes_on_the_results": {"notes": ["Charges from +1 to −3 were calculated, in a supercell of 126 atoms whose images lie 11.7 Å apart. There, at one mean-value k-point, away from Γ, VASP relaxed 36 defect structures with PBEsol, and then, with r²SCAN, the best at each charge that the defect held. A relaxation stops, often at its first step in the second functional, once it is predicted to gain under 4 meV more in the first or 8 meV in the second, and that gain is counted. One that runs out of steps may have up to 50 meV left. The size correction (after Kumagai and Oba) uses a static permittivity of 6.3 to 6.5 by axis. Of two sites it is on the one that is lowest at a charge of −3, by 0.46 eV in PBEsol. Its other charges were started only there, and on another site its levels may differ.", "VASP then ran HSE06 on five of the defect's structures and on the perfect cell, with the atoms held. Those are the states that were stable in r²SCAN or might become so, and the hybrid hasn't tested any other charge. The valence-band top is the perfect cell's highest level, moved by r²SCAN's step from its k-point to the true top, and the gap of 2.9 eV is HSE06's by our DFT code.", "Its levels in HSE06 aren't settled, since not every run finished soundly.", "Counting from the valence-band top, the study from r²SCAN's energies, in the same gap, has (+1/0) at 0.23 eV; (0/−1) at 1.52 eV; (−1/−2) at 2.32 eV. Not all of that study's levels are settled.", "These further numbers aren't settled. By HSE06's own states, at 0, −1, −2 and −3, (0/−1) lies 1.24 eV above the valence-band top, and (−1/−2) lies 0.80 eV below the conduction-band bottom."], "on_the_method": {"known_error": "This sort of defect wasn't checked systematically, but donors' levels deeper than 0.1 eV were 0.3 eV from measured ones on average, and anion vacancies' 0.5 eV."}}, "run_times": {"this_property": ["Our DFT code, r²SCAN single point (42 atoms, 24 k-points): 22 s on 4 vCPUs (Intel Xeon).", "Our DFT code, HSE06 single point with band energies (42 atoms, 45 k-points, bands at 2 k-points): 4.4 min on 16 vCPUs (Intel Xeon).", "Our DFT code, r²SCAN single point with band energies (42 atoms, 45 k-points, bands at 4 k-points): 27 s on 4 vCPUs (Intel Xeon).", "Our DFT code, r²SCAN DFPT Γ-point phonons, permittivity and Born charges with their ground state (42 atoms, 81 k-points, further k-points of its own for the field's response): 5.7 min on 16 vCPUs (AMD EPYC).", "pydefect, finite-size charge corrections, 41 runs: 2 to 4 s each on 4 vCPUs, summing to 96 s.", "Its runs, timed or not, include those on the perfect crystal, and the semilocal search for the defect's structures."]}}